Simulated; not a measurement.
{"material": "amorphous SiO₂/largely crystalline HfO₂ with an oxide layer of 75% Ti and 25% C", "family": "dipole layers between amorphous silica and largely crystalline hafnia", "design": {"dopant": "Ti", "codopant": "C", "share": 25}, "added_cations_1e14_per_cm2": {"C": 1.81, "Ti": 5.44}, "method": "Learned potentials made this structure. NEP89 quenched the two films, and PET-MAD relaxed them, and then, with every mass set to 25 u, melted the middle of the stack at 5000 K, held it at 3200 K for 4.5 ps, cooled it to 1400 K in 9 ps and then to 100 K, and relaxed it. r²SCAN at 500 eV (PAW, Γ point, dipole correction) then relaxed it for up to 12 steps, towards 0.12 eV/Å. Atoms tagged 0 stayed where the potentials put them, and those tagged 2 moved as one body. The undoped stacks' and crystalline oxides' values were calculated beforehand in the DFT code, with the same PAW files. A threshold shift is the vacuum step of a blank, which is the same stack with a layer of HfO₂, less this stack's. In trials with C alone, no chain of bonds joined the silica to the hafnia in 12 of 16 cells. The shift of such a cell is that of two separate faces with the oxide between them, and not of a bonded gate stack. About half of the carbon was free CO₂.", "check_against_measurements": "This method missed its check: for six elements, differences between mean shifts were 0.32 V off, where 0.25 was allowed and predicting no change gives 0.44. That supports a large change's direction, and not its size. The other quantities are unchecked. No measured shift was compared for C. Measured with Ti alone, in other stacks: about +0.25 V for 1 nm of its oxide (Maeng et al., Applied Physics Letters 96, 082905, 2010).", "limits": "There is no silicon channel, gate metal or fixed charge, and the layer was put at the interface by hand. The potentials have no explicit long-range electrostatics. PET-MAD's energies favour large dipoles more than r²SCAN's do, so it probably exaggerates differences between layers. The slab's free faces can set its gap. The melt's height is fixed by an assumed volume for each oxide, which the added thickness mostly repeats.", "note": "This is one small glass. Its step scatters from glass to glass by 0.6 to 1.2 V, depending on the layer, so only the mean of many is a prediction. A state's shares are as the DFT code divides it among the atoms, and another division would give other shares.", "zero_of_the_shifts": "The blank only adds HfO₂ to HfO₂, which should shift nothing, yet its vacuum step lies 0.26 ± 0.05 V from that of the stack with no layer, for an unknown cause. So the zero of these shifts is unsure by about that much, and those from the blank were mostly more negative than the measured ones. This layer's mean shift is negative from the blank and positive from the stack with no layer, so the calculation doesn't show which way it moves a threshold.", "threshold_shift_of_all_cells_V": {"mean": -0.143, "standard_error": 0.059, "cells": 124, "mean_from_the_stack_with_no_layer": 0.131}, "r2SCAN": {"vacuum_step_hafnia_less_silica_eV": -1.003, "slab_gap_eV": 2.411, "highest_filled_state_shares": {"Si": 0.0, "O": 0.96, "Hf": 0.04, "C": 0.0, "Ti": 0.0}, "lowest_empty_state_shares": {"Si": 0.0, "O": 0.19, "Hf": 0.02, "C": 0.01, "Ti": 0.77}, "threshold_shift_V": -0.929, "largest_force_left_eV_per_angstrom": 0.399, "dopants": {"C": {"effective_coordination_number": 2.97, "oxygen_bond_angstrom": 1.283, "share_of_its_oxygens_on_Si": 0.0, "share_of_its_oxygens_on_Hf": 0.33}, "Ti": {"effective_coordination_number": 4.34, "oxygen_bond_angstrom": 1.862, "share_of_its_oxygens_on_Si": 0.31, "share_of_its_oxygens_on_Hf": 0.58}}, "Si_O_Si_bridges": 43, "oxygens_on_one_Si": 10, "O_O_bonds": 0}, "structure_from_the_learned_potentials": {"cell_angstrom": [10.5, 10.5, 29.0], "elements": "Si O O O O Si Si O O O Si O Si O O Si Si O Si Si O O O O O O O Si O O Si O O O O O O O Si O Si Si O O Si O Si O O O O Si O O O O Si O O O Si O O Si O O Si O O Si Si Si O Hf Hf O O O O O O O O Hf O Hf O O O O O Hf O Hf O Hf O O O O O Hf Hf O O Hf Hf O O O O O Hf Hf O O O O Hf Hf O O O O Hf Hf O O O O Hf Hf O O Hf Hf O Hf Hf O O O Hf O C O O Ti O Ti O O O Ti O O O O O Ti C O O O Ti Ti O O", "tags": "000001011011011100101010101100101100001101100101011011011110000110100100221222121111112221212121122121112212111222111122122112111222222112212211111111111111111111111111", "positions_angstrom": [[2.89, 8.423, 5.632], [7.888, 6.806, 5.981], [8.286, 2.009, 6.959], [9.665, 8.575, 5.484], [4.387, 8.602, 5.057], [9.306, 1.657, 12.185], [6.776, 9.222, 8.514], [4.153, 3.365, 9.607], [0.859, 4.759, 13.009], [8.072, 8.752, 7.65], [3.577, 6.821, 15.023], [0.027, 5.078, 10.384], [1.938, 3.24, 6.7], [7.256, 0.016, 9.344], [4.386, 4.878, 12.751], [9.407, 6.039, 9.697], [1.843, 8.073, 8.174], [3.144, 2.26, 6.22], [0.6, 8.549, 10.62], [1.388, 6.0, 6.174], [6.066, 1.974, 10.431], [4.971, 0.527, 5.467], [6.496, 8.004, 15.9], [1.742, 9.541, 5.275], [8.041, 5.889, 10.553], [8.966, 5.626, 8.169], [9.975, 7.547, 9.995], [7.789, 6.312, 12.092], [0.643, 9.047, 7.632], [0.4, 2.81, 6.395], [0.498, 1.045, 9.871], [2.182, 4.626, 5.937], [4.622, 7.293, 11.316], [9.136, 6.271, 13.004], [7.006, 9.18, 5.222], [5.868, 2.868, 5.912], [1.496, 6.551, 7.706], [10.315, 5.756, 5.877], [3.719, 6.241, 12.155], [6.292, 8.103, 9.563], [8.16, 8.385, 6.056], [6.748, 0.557, 10.788], [7.963, 0.839, 11.796], [10.125, 0.452, 6.005], [8.85, 5.644, 6.545], [2.103, 1.356, 9.754], [0.329, 9.528, 6.095], [1.97, 8.27, 9.757], [4.987, 1.571, 7.971], [10.209, 2.014, 10.899], [2.388, 6.0, 11.261], [9.874, 1.693, 6.976], [0.818, 8.562, 12.225], [5.753, 9.89, 11.384], [2.157, 7.042, 5.197], [7.038, 7.735, 12.128], [5.878, 8.274, 11.122], [1.988, 3.505, 11.007], [0.144, 10.056, 10.313], [5.635, 9.435, 7.387], [4.702, 1.822, 6.378], [6.578, 3.609, 8.273], [3.113, 8.473, 7.25], [1.251, 4.86, 11.422], [10.165, 0.678, 13.132], [1.97, 3.516, 8.284], [2.599, 2.921, 9.652], [10.328, 1.296, 8.461], [8.047, 4.34, 6.081], [5.502, 2.656, 9.078], [7.188, 3.207, 6.803], [5.518, 9.542, 5.774], [3.36, 2.133, 22.115], [10.359, 0.663, 23.508], [3.261, 7.77, 19.241], [6.855, 2.133, 22.12], [5.104, 4.62, 23.885], [5.11, 7.062, 23.936], [4.778, 8.376, 17.762], [5.111, 9.87, 23.881], [1.533, 1.008, 16.979], [6.916, 10.317, 17.175], [9.976, 4.582, 15.358], [10.485, 9.458, 19.738], [7.088, 7.802, 18.613], [0.099, 5.074, 19.889], [10.356, 4.661, 21.928], [10.354, 7.384, 22.123], [10.364, 9.912, 21.924], [0.319, 0.836, 19.554], [1.612, 9.867, 23.879], [5.857, 6.669, 17.308], [3.357, 4.662, 21.93], [3.341, 4.392, 19.646], [10.357, 2.136, 22.122], [6.918, 2.836, 19.72], [1.665, 8.569, 20.34], [3.358, 7.382, 22.125], [8.605, 4.62, 23.884], [8.606, 8.942, 20.338], [6.862, 7.38, 22.117], [3.283, 2.233, 16.363], [8.534, 3.952, 16.908], [4.0, 0.32, 16.539], [1.612, 1.809, 23.932], [3.36, 0.663, 23.506], [5.638, 4.152, 14.163], [8.603, 7.065, 23.943], [9.543, 7.443, 16.135], [4.931, 5.957, 15.444], [6.816, 0.915, 19.537], [3.364, 9.907, 21.925], [6.858, 5.914, 23.512], [8.606, 3.25, 22.41], [10.298, 4.139, 18.115], [5.893, 0.12, 14.656], [4.372, 5.945, 18.671], [2.024, 10.451, 14.339], [6.856, 0.665, 23.511], [8.607, 8.5, 22.408], [5.041, 3.417, 20.237], [1.605, 4.617, 23.884], [8.611, 9.873, 23.876], [8.719, 3.532, 20.266], [0.726, 2.253, 18.337], [1.607, 8.498, 22.408], [9.885, 6.851, 19.163], [6.93, 3.392, 17.87], [3.734, 8.379, 15.498], [5.105, 1.814, 23.938], [5.106, 3.252, 22.41], [5.11, 8.498, 22.409], [1.601, 7.059, 23.938], [6.858, 9.91, 21.927], [10.353, 5.913, 23.513], [6.718, 9.496, 19.793], [1.456, 3.459, 20.167], [1.608, 3.251, 22.408], [3.354, 5.912, 23.515], [1.985, 5.964, 19.663], [8.605, 1.813, 23.937], [6.859, 4.658, 21.929], [2.341, 9.71, 16.28], [7.868, 5.86, 17.361], [6.619, 1.159, 14.497], [7.052, 5.075, 12.867], [2.039, 8.621, 17.896], [0.611, 9.748, 13.632], [3.265, 7.048, 13.47], [8.824, 4.602, 13.8], [7.784, 1.214, 15.083], [4.956, 8.615, 20.28], [9.496, 9.52, 15.215], [8.558, 0.266, 16.656], [7.511, 4.217, 15.147], [1.916, 3.109, 15.197], [9.007, 3.065, 12.914], [0.814, 8.338, 15.154], [2.307, 5.951, 15.59], [5.499, 9.419, 16.213], [10.083, 8.395, 15.552], [6.23, 2.136, 13.763], [4.729, 3.246, 15.643], [9.315, 1.869, 17.252], [8.755, 7.473, 17.95], [1.245, 4.673, 14.803], [2.811, 3.126, 18.086], [9.387, 9.399, 17.861]]}, "structure_after_r2SCAN": {"cell_angstrom": [10.5, 10.5, 29.0], "elements": "Si O O O O Si Si O O O Si O Si O O Si Si O Si Si O O O O O O O Si O O Si O O O O O O O Si O Si Si O O Si O Si O O O O Si O O O O Si O O O Si O O Si O O Si O O Si Si Si O Hf Hf O O O O O O O O Hf O Hf O O O O O Hf O Hf O Hf O O O O O Hf Hf O O Hf Hf O O O O O Hf Hf O O O O Hf Hf O O O O Hf Hf O O O O Hf Hf O O Hf Hf O Hf Hf O O O Hf O C O O Ti O Ti O O O Ti O O O O O Ti C O O O Ti Ti O O", "tags": "000001011011011100101010101100101100001101100101011011011110000110100100221222121111112221212121122121112212111222111122122112111222222112212211111111111111111111111111", "positions_angstrom": [[2.89, 8.423, 5.632], [7.888, 6.806, 5.981], [8.286, 2.009, 6.959], [9.665, 8.575, 5.484], [4.387, 8.602, 5.057], [9.196, 1.636, 12.257], [6.776, 9.222, 8.514], [4.149, 3.36, 9.616], [0.629, 4.651, 12.997], [8.072, 8.752, 7.65], [3.281, 6.999, 15.095], [-0.062, 5.097, 10.397], [1.938, 3.24, 6.7], [7.258, -0.006, 9.372], [4.059, 5.13, 12.911], [9.317, 6.05, 9.711], [1.843, 8.073, 8.174], [3.144, 2.26, 6.22], [0.534, 8.543, 10.6], [1.388, 6.0, 6.174], [6.068, 1.969, 10.419], [4.971, 0.527, 5.467], [6.049, 8.246, 16.076], [1.742, 9.541, 5.275], [7.938, 5.864, 10.545], [8.966, 5.626, 8.169], [9.876, 7.567, 9.996], [7.562, 6.223, 12.078], [0.643, 9.047, 7.632], [0.4, 2.81, 6.395], [0.434, 1.084, 9.912], [2.182, 4.626, 5.937], [4.415, 7.385, 11.26], [8.873, 6.158, 13.047], [7.006, 9.18, 5.222], [5.868, 2.868, 5.912], [1.496, 6.551, 7.706], [10.315, 5.756, 5.877], [3.499, 6.512, 12.273], [6.237, 8.107, 9.552], [8.16, 8.385, 6.056], [6.7, 0.538, 10.799], [7.881, 0.775, 11.859], [10.125, 0.452, 6.005], [8.85, 5.644, 6.545], [2.032, 1.45, 9.872], [0.329, 9.528, 6.095], [1.915, 8.263, 9.757], [4.987, 1.571, 7.971], [10.108, 2.004, 10.967], [2.1, 6.222, 11.513], [9.874, 1.693, 6.976], [0.746, 8.524, 12.206], [5.662, 9.896, 11.357], [2.157, 7.042, 5.197], [6.841, 7.664, 12.116], [5.743, 8.281, 11.087], [2.024, 3.709, 10.993], [0.134, 10.076, 10.337], [5.635, 9.435, 7.387], [4.702, 1.822, 6.378], [6.578, 3.609, 8.273], [3.113, 8.473, 7.25], [1.128, 4.935, 11.475], [10.073, 0.684, 13.234], [1.97, 3.516, 8.284], [2.577, 2.988, 9.683], [10.328, 1.296, 8.461], [8.047, 4.34, 6.081], [5.496, 2.66, 9.076], [7.188, 3.207, 6.803], [5.518, 9.542, 5.774], [2.63, 2.468, 22.281], [9.629, 0.998, 23.674], [2.51, 7.988, 19.602], [6.125, 2.467, 22.286], [4.374, 4.955, 24.051], [4.38, 7.396, 24.102], [4.599, 8.948, 18.062], [4.381, 10.204, 24.047], [1.106, 1.192, 17.102], [6.489, 10.618, 17.423], [9.612, 4.59, 15.4], [9.712, 9.823, 19.971], [6.605, 7.907, 18.844], [-0.637, 5.251, 20.051], [9.626, 4.995, 22.094], [9.624, 7.719, 22.289], [9.634, 10.246, 22.09], [-0.274, 1.154, 19.679], [0.882, 10.202, 24.045], [5.29, 7.02, 17.501], [2.627, 4.996, 22.096], [2.676, 4.708, 19.782], [9.627, 2.47, 22.288], [6.217, 3.082, 19.885], [0.873, 8.864, 20.484], [2.628, 7.716, 22.291], [7.875, 4.955, 24.05], [7.834, 9.327, 20.481], [6.132, 7.715, 22.283], [2.895, 2.454, 16.555], [7.999, 4.145, 17.036], [3.572, 0.53, 16.647], [0.882, 2.143, 24.098], [2.63, 0.997, 23.672], [5.268, 4.344, 14.309], [7.873, 7.399, 24.109], [9.131, 7.656, 16.259], [4.569, 6.086, 15.59], [5.948, 1.182, 19.72], [2.634, 10.241, 22.091], [6.128, 6.249, 23.678], [7.876, 3.585, 22.576], [9.717, 4.363, 18.24], [5.567, 0.362, 14.817], [3.705, 6.311, 18.809], [2.009, 10.365, 14.36], [6.126, 1.0, 23.677], [7.877, 8.835, 22.574], [4.369, 3.755, 20.373], [0.875, 4.951, 24.05], [7.881, 10.208, 24.042], [8.03, 3.849, 20.414], [0.222, 2.496, 18.428], [0.877, 8.832, 22.574], [9.248, 7.05, 19.341], [6.435, 3.542, 18.013], [3.351, 8.39, 15.928], [4.375, 2.148, 24.104], [4.376, 3.587, 22.576], [4.38, 8.833, 22.575], [0.871, 7.394, 24.104], [6.128, 10.245, 22.093], [9.623, 6.247, 23.679], [5.92, 9.719, 19.774], [0.807, 3.737, 20.302], [0.878, 3.585, 22.574], [2.624, 6.247, 23.681], [1.308, 6.239, 19.89], [7.875, 2.148, 24.103], [6.129, 4.993, 22.095], [1.931, 9.902, 16.44], [7.286, 6.057, 17.428], [6.25, 1.428, 14.655], [6.748, 5.017, 12.82], [1.694, 8.82, 18.05], [0.614, 9.762, 13.56], [3.293, 7.471, 13.558], [8.461, 4.543, 13.873], [7.358, 1.566, 15.315], [4.236, 8.828, 20.48], [8.72, 9.723, 15.447], [8.126, 0.492, 16.842], [7.116, 4.43, 15.224], [1.61, 3.214, 15.262], [8.783, 3.003, 13.001], [0.225, 8.826, 15.275], [1.915, 6.134, 15.344], [5.133, 9.732, 16.402], [9.468, 8.716, 15.686], [5.864, 2.35, 13.852], [4.36, 3.384, 15.771], [8.895, 2.1, 17.37], [8.209, 7.636, 18.054], [0.874, 4.73, 14.79], [2.259, 3.42, 18.207], [8.889, 9.605, 18.032]]}, "run_times": ["melt and quench of 2 cells with the learned potential PET-MAD, 64 runs (168 atoms): 2,254 to 6,858 s each on 4 vCPUs (AMD EPYC, Intel Xeon).", "r²SCAN relaxation, 124 runs (168 atoms): 97 to 1,110 s each on 16 vCPUs (AMD EPYC, Intel Xeon).", "HSE06 single point, 4 runs (168 atoms): 434 to 783 s each on 16 vCPUs (AMD EPYC, Intel Xeon)."]}